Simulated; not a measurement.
{"material": "amorphous Si₂N₂O", "defect": "As in place of Si", "method": "These results are calculated by density functional theory, in the hybrid HSE06 unless a key names another functional. The film is modelled by 6 periodic cells, with no surface, which were chosen from 32 for a low energy, a wide gap and few dangling bonds. First the learned potential PET-MAD-S 1.6 quenched 1 from the melt at about 60 K/ps, with springs to keep hot anions from pairing; learned NEP potentials quenched 5 from the melt at about 4 K/ps and a chosen density, with springs against gas molecules, and the learned PET-MAD-S 1.6 annealed those. r²SCAN then aged each by keeping whichever of over 100 local disturbances lowered it, and r²SCAN+rVV10 relaxed it to zero stress. Plain r²SCAN then relaxed its atoms once more. Each site is a random Si atom of a cell. The film only relaxes about the defect, and isn't melted or annealed with it, so an impurity that was there during growth may be bonded otherwise. Our plane-wave PAW DFT code relaxed each charge at fixed volume and spin, first in r²SCAN (500 eV) from distorted starts and from the neighbouring charges' structures, and then in HSE06 (450 eV) from the best of those, at the k-point (¼, ¼, ¼), with Γ too for the band edges. Spin–orbit coupling and zero-point motion are left out. Charged cells have Kumagai and Oba's correction, and vertical levels that of Gake et al., both in our own code, with the film's dielectric constants from perturbation theory in r²SCAN, at Γ in one to three of its cells.", "known_error": "In our tests, mostly on vacancies, H and main-group guests in oxides and nitrides, a site's thermodynamic level in HSE06 moved by 0.05 eV in VASP at the same structures (root mean square), by 0.2 in a cell four times as large, and by 0.2 with 60% more starts, which moved a mean of six sites by 0.1. Most hardly moved, and a few by 1 eV or more. Those starts moved HSE06's vertical levels by 0.4 eV, and formation energies in both HSE06 and r²SCAN by 0.2, apart from two sites in Si₃N₄. Where we compared them, HSE06's gaps of such cells lay from about 1.5 eV under measured ones (SiO₂ and AlN) to about 1 over (Nb₂O₅), so whether a level near an edge is in a real film's gap isn't settled.", "check_against_measurements": "We found no measured level of an identified defect in an amorphous nitride. In HSE06, eleven vertical levels in amorphous oxides were 0.9 eV from measured absorption, photoemission and detrapping energies (root mean square), which misses our bar of 0.6, though an absorption also has the attraction that these leave out. The error in a change was 1.2 eV, against 2.1 for predicting none. HSE06's thermodynamic levels in two silicate glasses failed against redox potentials in melts: under 80% of pairs were in order, and changes were worse than predicting none. A melt compensates each charge and these cells don't, and the errors follow the defect's charge, by about 1 eV for each unit.", "definitions": "A level is the Fermi level at which two relaxed charges are equal in energy, whatever barrier lies between them. A vertical level keeps the atoms of its first charge, and has no attraction between electron and hole. Each method's edges are its own highest filled and lowest empty levels of the same cell with nothing added. They can be tail states, and they and the film's own traps can lie on the miscoordinated atoms that a fast quench leaves. U is the level at which a charge gains an electron less that at which it loses one. It is given only at sites where every carrier is on or beside the defect, and the spin on the As changes in both steps with no bond between anions made or broken, so its mean needn't be the difference of the mean levels. A carrier counts as spread if under about half of it lies in a sphere of 15 atoms' volume. So small a cell can't hold a shallow, hydrogen-like state. A state with no unpaired electron is spin-restricted. Each method has its own state of each charge, which is the lowest that it found, except that one with a spread carrier has to be 0.7 eV lower to count, and one with a carrier trapped elsewhere 0.5 eV. Charges that weren't tried can be lower, as the film itself can trap further carriers. A bond is any contact within 0.45 Å of the covalent radii's sum that no third atom bridges at over 80°. Formation energies have the Fermi level at the method's own valence edge, and exchange atoms with black As and Si. They leave out what the glass itself gained, where undoing the defect shows a gain. If the As held all the change, its formal valence would be the charge plus 4. An atom's spin or share is that in its Voronoi cell.", "charges_tried": ["+1", "0", "−1"], "site": "6 of 6", "place_angstrom": [5.43, 1.14, 7.81], "bonds_of_the_Si_that_was_there_in_r2scan": "O at 1.61, O at 1.64, N at 1.70, N at 1.73 Å", "the_host_cells_atoms_by_number_of_bonds_in_r2scan": {"N": {"3": 44}, "O": {"2": 20, "3": 2}, "Si": {"4": 42, "5": 2}}, "structure_before_relaxing_made_from_the_r2scan_host": {"lattice_angstrom": [[10.602, 0.083, -0.054], [0.084, 11.062, -0.032], [-0.054, -0.032, 10.816]], "positions_angstrom": {"N1": [1.18, 4.73, 6.43], "N2": [1.58, 5.72, 3.87], "N3": [7.95, 3.45, 2.6], "N4": [6.39, 2.63, 0.89], "N5": [0.71, 10.54, 4.69], "N6": [7.68, 6.04, 6.36], "N7": [5.09, 1.87, 3.32], "N8": [0.5, 0.35, 10.41], "N9": [1.75, 10.67, 7.6], "N10": [3.73, 3.99, 5.15], "N11": [10.57, 3.55, 3.62], "N12": [10.17, 7.51, 6.52], "N13": [0.47, 1.92, 6.33], "N14": [1.13, 6.64, 10.46], "N15": [5.77, 1.3, 9.47], "N16": [9.42, 2.08, 1.14], "N17": [5.32, 9.5, 9.59], "N18": [10.58, 5.58, 1.64], "N19": [3.13, 9.51, 5.32], "N20": [6.38, 7.42, 2.72], "N21": [7.07, 0.59, 7.64], "N22": [2.62, 10.17, 10.61], "N23": [6.09, 7.38, 8.45], "N24": [8.04, 8.15, 4.47], "N25": [5.72, 9.97, 3.44], "N26": [0.22, 8.9, 9.09], "N27": [7.38, 8.5, 0.16], "N28": [8.34, 10.9, 10.56], "N29": [8.08, 9.09, 7.98], "N30": [3.73, 8.57, 7.42], "N31": [8.54, 4.3, 10.58], "N32": [3.04, 10.73, 2.77], "N33": [9.77, 10.49, 6.89], "N34": [2.86, 6.34, 1.61], "N35": [1.71, 4.02, 0.22], "N36": [4.87, 0.29, 1.04], "N37": [4.46, 8.61, 1.33], "N38": [9.27, 6.07, 4.09], "N39": [8.59, 10.11, 2.65], "N40": [3.58, 7.42, 9.87], "N41": [3.68, 2.65, 10.72], "N42": [8.71, 1.93, 9.42], "N43": [9.44, 1.37, 3.97], "N44": [8.12, 6.32, 1.61], "O45": [0.46, 10.69, 2.09], "O46": [4.87, 2.58, 7.28], "O47": [5.35, 7.4, 5.78], "O48": [2.03, 2.79, 8.4], "O49": [5.41, 4.29, 3.02], "O50": [7.57, 10.56, 5.29], "O51": [3.0, 5.02, 9.05], "O52": [4.33, 0.14, 7.2], "O53": [5.16, 5.25, 7.16], "O54": [7.67, 3.92, 7.96], "O55": [6.46, 3.69, 5.6], "O56": [5.51, 6.3, 0.45], "O57": [1.63, 7.01, 8.02], "O58": [2.65, 6.65, 5.86], "O59": [9.03, 3.58, 5.77], "O60": [1.61, 8.43, 3.27], "O61": [1.81, 1.58, 1.53], "O62": [2.93, 3.52, 2.62], "O63": [3.9, 7.56, 3.81], "O64": [10.26, 3.92, 8.35], "O65": [10.0, 8.79, 0.72], "O66": [9.3, 6.73, 10.06], "Si67": [0.99, 6.46, 6.71], "Si68": [0.83, 3.27, 7.41], "Si69": [1.46, 5.56, 0.87], "Si70": [4.6, 0.22, 2.77], "Si71": [0.49, 0.11, 6.39], "Si72": [4.19, 3.35, 3.59], "Si73": [10.58, 5.25, 3.33], "Si74": [7.97, 6.9, 3.22], "Si75": [5.02, 3.87, 6.34], "Si76": [5.09, 8.48, 2.91], "Si77": [1.33, 10.3, 9.33], "Si78": [4.08, 7.1, 0.64], "Si79": [2.56, 2.9, 1.18], "Si80": [10.09, 2.6, 5.0], "Si81": [8.82, 3.58, 9.04], "Si82": [7.42, 0.81, 9.34], "Si83": [8.55, 9.61, 0.88], "Si84": [2.66, 3.58, 9.68], "Si85": [7.76, 4.31, 6.38], "Si86": [2.15, 9.88, 3.95], "Si87": [10.47, 7.86, 10.28], "Si88": [4.6, 8.18, 8.77], "Si89": [8.03, 3.11, 0.84], "Si90": [3.24, 10.12, 6.94], "Si91": [9.8, 8.94, 7.67], "Si92": [4.38, 9.95, 0.17], "Si93": [2.38, 5.04, 5.22], "Si94": [8.05, 10.49, 6.83], "Si95": [1.72, 11.09, 1.07], "Si96": [9.41, 2.57, 2.75], "Si97": [3.81, 7.97, 5.78], "Si98": [6.9, 8.67, 9.28], "Si99": [6.31, 2.99, 2.57], "Si100": [2.34, 6.48, 9.31], "Si101": [8.84, 7.02, 5.48], "Si102": [10.1, 10.91, 3.35], "Si103": [6.14, 6.57, 6.96], "Si104": [2.43, 7.05, 3.11], "Si105": [5.16, 1.74, 0.12], "Si106": [7.42, 9.69, 3.92], "Si107": [9.22, 5.72, 0.52], "Si108": [6.75, 7.16, 1.07], "Si109": [9.57, 1.02, 10.62], "As110": [5.43, 1.14, 7.81]}}, "gap_in_hse06_ev": 4.62, "gap_in_r2scan_ev": 3.67, "levels": [{"charges": "+1/0", "above_valence_edge_in_hse06_ev": 1.94, "below_conduction_edge_in_hse06_ev": 2.68, "above_valence_edge_in_r2scan_ev": 1.16}, {"charges": "0/−1", "above_valence_edge_in_hse06_ev": 1.48, "below_conduction_edge_in_hse06_ev": 3.14, "above_valence_edge_in_r2scan_ev": 0.84}, {"charges": "+1/−1", "above_valence_edge_in_hse06_ev": 1.71, "below_conduction_edge_in_hse06_ev": 2.91, "above_valence_edge_in_r2scan_ev": 1.0}], "vertical_levels": [{"from_charge": "+1", "to_charge": "0", "above_valence_edge_in_hse06_ev": 4.17, "below_conduction_edge_in_hse06_ev": 0.45}, {"from_charge": "0", "to_charge": "+1", "above_valence_edge_in_hse06_ev": -0.02, "below_conduction_edge_in_hse06_ev": 4.64, "notes_on_hse06": ["Here it lies within the valence band."]}, {"from_charge": "0", "to_charge": "−1", "above_valence_edge_in_hse06_ev": 3.45, "below_conduction_edge_in_hse06_ev": 1.17}], "u_by_charge_in_hse06_ev": {"0": -0.46}, "states_in_hse06": [{"charge": "+1", "unpaired_electrons": 0, "lowest_of_the_charges_tried_at_fermi_levels": "below 1.71 eV", "formation_energy_in_r2scan_ev": 4.64, "correction_included_in_hse06_ev": 0.37, "bonds_of_the_added_As": "O at 1.67, O at 1.70, N at 1.74, N at 1.76 Å", "unpaired_electrons_tried_in_either_method": [0], "starts": {"HSE06": 1, "r²SCAN": 12}, "largest_force_ev_per_angstrom": 0.031, "relaxed_positions_of_atoms_that_moved_over_0.15_angstrom": {"O52": [4.33, 0.14, 7.05]}}, {"charge": "0", "unpaired_electrons": 1, "carriers": "on or beside the defect", "formation_energy_in_r2scan_ev": 5.8, "bonds_of_the_added_As": "O at 1.73, N at 1.81, O at 1.89, N at 1.89 Å", "atoms_with_most_spin": [{"atom": "As110", "spin": 0.39}, {"atom": "N21", "spin": 0.21, "from_the_added_atom_angstrom": 1.9, "bonds": "Si at 1.65, Si at 1.71, As at 1.89 Å"}, {"atom": "O46", "spin": 0.21, "from_the_added_atom_angstrom": 1.9, "bonds": "Si at 1.61, As at 1.89 Å"}], "unpaired_electrons_tried_in_either_method": [1], "starts": {"HSE06": 1, "r²SCAN": 12}, "largest_force_ev_per_angstrom": 0.03, "relaxed_positions_of_atoms_that_moved_over_0.15_angstrom": {"N21": [7.17, 0.39, 7.76], "O46": [4.45, 2.86, 7.53], "O53": [5.05, 5.39, 7.11], "O55": [6.31, 3.62, 5.76], "Si75": [4.86, 3.96, 6.42], "As110": [5.53, 1.32, 7.64]}}, {"charge": "−1", "unpaired_electrons": 0, "carriers": "on or beside the defect", "lowest_of_the_charges_tried_at_fermi_levels": "above 1.71 eV", "formation_energy_in_r2scan_ev": 6.64, "correction_included_in_hse06_ev": 0.13, "bonds_of_the_added_As": "O at 1.78, N at 1.85, N at 1.86 Å", "unpaired_electrons_tried_in_either_method": [0, 2], "starts": {"HSE06": 1, "r²SCAN": 18}, "largest_force_ev_per_angstrom": 0.019, "relaxed_positions_of_atoms_that_moved_over_0.15_angstrom": {"N13": [0.31, 1.91, 6.38], "N21": [7.21, 0.36, 7.76], "N29": [8.13, 8.94, 7.97], "N33": [9.8, 10.35, 6.83], "N35": [1.89, 4.09, 0.07], "N41": [3.79, 2.66, 10.58], "O46": [4.14, 3.29, 7.94], "O47": [5.4, 7.63, 5.72], "O48": [1.81, 2.74, 8.45], "O51": [2.89, 5.11, 8.86], "O52": [4.3, 0.09, 7.36], "O53": [4.93, 5.56, 7.02], "O55": [6.13, 3.63, 5.97], "O59": [8.74, 3.47, 5.73], "O61": [1.94, 1.63, 1.42], "O62": [3.05, 3.53, 2.52], "O64": [10.12, 4.0, 8.27], "Si75": [4.68, 4.03, 6.62], "Si79": [2.68, 2.97, 1.01], "Si80": [9.93, 2.59, 5.05], "Si84": [2.98, 3.55, 9.3], "Si85": [7.55, 4.26, 6.47], "Si94": [8.11, 10.32, 6.83], "Si103": [6.1, 6.69, 6.88], "As110": [5.61, 1.27, 7.58]}}]}